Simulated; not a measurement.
{"fragment": "CH2C(C)CC", "formula": "C5H2", "face": "Ru(0001)", "about": "Part of a network of reactions for the thermal atomic layer deposition of Ru on itself. The slab was cut from the crystal at rev-vdW-DF2's lattice (a = 2.711, c = 4.276 Å), and is 6.4 Å thick, with its lowest 50% of atoms held. In rev-vdW-DF2's tests of this slab with Cl, CO and an adatom, a finer k-mesh than the energies' moved an energy of adsorption by up to 0.01 eV (0.5%), a wider cell (where the site was the same) by 0.01 eV (0.6%), and more held layers by 0.07 eV (3.3%), where the percentages are of those energies' mean size.", "method": "Plane-wave PAW DFT. rev-vdW-DF2 made the structures and vibrations, from starts that learned potentials proposed, and r²SCAN+rVV10, optB88-vdW and RPBE are single points on those structures. optB88-vdW is close kin to rev-vdW-DF2, so their agreement shows little, and RPBE has no dispersion, so it binds large fragments too weakly. A star marks what is adsorbed. Each fragment is alone in its cell on a clean face, where a film that grows is crowded and rough. Energies are electronic, with no zero-point energy unless they say so. The slab is Ru64, with its lowest 32 atoms held, in a cell of 1.02 nm² by 25 Å, with a dipole correction. Its k-mesh is 2×2 shifted for structures and 3×3 shifted for energies, which are extrapolated from a Gaussian smearing of 0.2 eV. Each energy had a search for lower electronic states. rev-vdW-DF2's also tested for a magnet, and the other methods have spin only where it found one. Free molecules and solids were relaxed in rev-vdW-DF2 too, in cells and meshes of their own, and each method has one cutoff for them and the slab. Atoms count as bonded within 1.22 times the sum of their covalent radii plus 0.1 Å, and hollows of different stacking aren't told apart. Wavenumbers are with the slab held still, so by the reduced mass the stretch of a bond to one of its atoms is too low, by up to about half where that atom is much the lighter.", "search": "The learned potential PET-MAD relaxed 112 starts, which were made by docking it at random sites. It then tried 96 changes to the lowest. Another learned potential relaxed 144 more starts. DFT relaxed 5 of the proposed structures.", "known_errors": ["Against 9 binding energies of H, O and small molecules on Ru, Rh and Ir, derived from measurements, the mean absolute error was 0.33 eV (29% of the mean size) in rev-vdW-DF2, 0.49 (43%) in r²SCAN+rVV10, 0.33 (29%) in optB88-vdW and 0.29 (25%) in RPBE. In rev-vdW-DF2, all of them were too strong. RPBE's error is mostly that of NH₃ and two alkanes, which it binds too weakly or not at all. In rev-vdW-DF2, 7 differences between them of over 0.2 eV (0.61 on average) were 25% off, and 100% had the right sign. So rev-vdW-DF2 missed our pass mark (0.2 eV and 25%, with differences under 50% off and 85% right in sign). Trends between faces are barely tested. No measured case had a halogen, a precursor or a large ligand, or was on Mo or a compound.", "A random 75 early fragments were searched again, about three times as hard and from another seed. In rev-vdW-DF2 that found a state over 0.1 eV lower (3% of a mean formation energy) in 6 of them, by at most 0.8 eV. The larger ones among them had had about 50 to 65 starts on PET-MAD, where later ones have 112."], "first_starts_that_became_something_else_on_PET-MAD": {"CCH2CCC*": 3, "CH2CCCC*": 2, "CH2CC(C)C*": 1}, "formation_energy_eV": {"reaction": "5 CH4(g) → CH2C(C)CC* + 9 H2(g)", "rev-vdW-DF2": 5.75, "r²SCAN+rVV10": 6.28, "optB88-vdW": 5.94, "RPBE": 7.5, "range": "1.75 eV, 27% of their mean size (0.53 eV without RPBE)", "signs": "agree"}, "in_rev-vdW-DF2": {"bonded": "C to 3 Ru (×2); C to 2 Ru; C to 1 Ru (×2)", "bonds_to_the_slab_Å": {"C1–Ru(s)": [1.96, 2.18, 2.22], "C2–Ru(s)": [2.09, 2.46], "C3–Ru(s)": [2.19], "C4–Ru(s)": [1.95, 2.05, 2.17], "C5–Ru(s)": [2.28]}, "own_bonds_Å": {"C1–C2": 1.34, "C2–C3": 1.46, "C3–C4": 1.44, "C3–C5": 1.42, "C5–H6": 1.09, "C5–H7": 1.09}, "bader_charge_e": -1.14, "bader_charges_e": {"C1": -0.4, "C2": -0.27, "C3": -0.0, "C4": -0.48, "C5": -0.11, "H6": 0.06, "H7": 0.07}, "work_function_eV": {"clean": 5.3, "with_it": 4.96}, "d_band_centre_of_the_bonded_atoms_when_clean_eV": -1.46, "largest_move_of_a_slab_atom_Å": 0.19, "wavenumbers_cm-1": "169 214 271 280 313 364 425 471 526 570 608 723 817 885 993 1183 1303 1422 1522 3038 3132", "poses_and_their_eV_above_it_on_the_structures_mesh": [["C to 3 Ru (×2); C to 2 Ru; C to 1 Ru (×2)", 0.0], ["C to 3 Ru (×2); C to 2 Ru; C to 1 Ru (×2)", 0.03], ["C to 3 Ru (×2); C to 2 Ru; C to 1 Ru (×2)", 0.42], ["C to 3 Ru (×2); C to 2 Ru", 0.45], ["C to 3 Ru (×2); C to 2 Ru", 0.47]], "structure_Å": "C1 0.00 0.00 1.44; C2 -0.29 -1.25 1.82; C3 0.34 -2.55 2.10; C4 1.54 -2.58 1.30; C5 -0.38 -3.74 2.39; H6 -1.41 -3.65 2.75; H7 0.18 -4.61 2.71; Ru(s) -1.42 -1.04 0.08; Ru(s) 1.42 -0.95 0.08; Ru(s) 0.02 1.41 0.08; Ru(s) -0.07 -3.44 0.14; Ru(s) 2.80 -3.41 0.07"}, "run_times": ["a search for a fragment's poses with the learned potential PET-MAD (71 atoms): 411 s on 16 vCPUs (AMD EPYC).", "relaxations with a learned potential, and not DFT (71 atoms): 21 s on one shared H100.", "rev-vdW-DF2 relaxation of a slab, 6 runs (64 to 71 atoms): 29 to 128 s each on 16 vCPUs (AMD EPYC).", "rev-vdW-DF2 single point on a slab, with a search for lower electronic states, 3 runs (64 to 71 atoms): 18 to 324 s each on 16 vCPUs (AMD EPYC).", "r²SCAN+rVV10 single point on a slab, with a search for lower electronic states, 2 runs (64 to 71 atoms): 115 to 170 s each on 16 vCPUs (AMD EPYC).", "optB88-vdW single point on a slab, with a search for lower electronic states, 2 runs (64 to 71 atoms): 35 to 46 s each on 16 vCPUs (AMD EPYC).", "RPBE single point on a slab, with a search for lower electronic states, 2 runs (64 to 71 atoms): 31 to 35 s each on 16 vCPUs (AMD EPYC).", "rev-vdW-DF2 force constants of an adsorbate by finite differences in the DFT code, 2 runs (71 atoms): 338 to 365 s each on 16 vCPUs (AMD EPYC)."]}